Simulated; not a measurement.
{"material": "Pm-3m NdHg(110) on Pm-3m AuZn(110)", "family": "joints between two conductors", "design": {"substrate": "AuZn", "film": "NdHg", "fit": 1}, "method": "One abrupt interface between two stoichiometric slabs in vacuum, at 0 K, with the film strained to the substrate. Indices are on the axes of each space group's standard setting. Each crystal was relaxed beforehand in r²SCAN+rVV10 in VASP. The learned potential PET-MAD ranked its faces and endings, and with D3 chose the arrangement, and but for magnetic metals and some other magnets set the film's thinning and inner displacements and each slab's far face, which DFT holds as they are. r²SCAN+rVV10 in our DFT code (PAW, 480 eV, dipole correction) relaxed up to 6 Å on each side of the interface, and the same atoms of each slab alone, for up to three pairs of endings. The values are those of the pair with the highest work of separation less the cost of its two cuts, which is the potential's less what the bare slabs gain in DFT.", "check_against_measurements": {"summary": "The works were compared with published values for 30 pairs. The 6 pairs of solid elements, whose values rest on estimated surface energies, were 0.27 J/m² off (root mean square), but the 24 of a metal on a carbide, nitride or boride, mostly measured as liquid drops and then raised by 28% (the median by which the solid metals' calculated surface energies exceed their liquids' measured surface tensions), were 1.3 J/m² too high on average, and their differences hardly beat predicting none (1.15 against 1.26 J/m²). The work functions of 41 faces, nearly all of elements, were 0.31 eV off, and 0.11 eV too low on average. Works between other compounds, and the distance, are unchecked. About a fifth of the library was added after this comparison: most of its magnets, ordered alloys and semimetals, every crystal of over 24 atoms, and those with Pr, Nd or a noble gas.", "properties": {"work of separation": {"bar": "missed, with an error in a change of 1.18 J/m², against a bar of 0.45 and 1.44 for predicting no change", "least_change_taken_as_resolved": "1.45 J/m²"}, "contact potential": {"bar": "missed, with an error in a change of 0.41 eV, against a bar of 0.30 and 0.82 for predicting no change", "least_change_taken_as_resolved": "0.45 eV"}}}, "warnings": ["The 4f electrons of Nd are held in the core, as for a trivalent atom, by pslibrary's PAW files with an added f projector that was set by agreement with VASP.", "Nothing tests how far the two crystals would react in time, or whether this interface could be grown. Other faces, endings or oxygen contents can give very different values."], "substrate": {"formula": "AuZn", "space_group": "Pm-3m", "lattice_lengths_A": [3.14, 3.14, 3.14], "face": "(110)", "cells_in_the_ending": 1, "outer_planes_before_relaxing": "AuZn, AuZn at 2.2 Å", "on_the_relaxed_bare_face": "each element's outermost atom lies at a depth of 0.0 Å for Zn and 0.1 Å for Au", "bare_work_function_eV": 4.98}, "film": {"formula": "NdHg", "space_group": "Pm-3m", "lattice_lengths_A": [3.8, 3.8, 3.8], "face": "(110)", "cells_in_the_ending": 1, "outer_planes_before_relaxing": "NdHg, NdHg at 2.7 Å", "on_the_relaxed_bare_face": "each element's outermost atom lies at a depth of 0.0 Å for Nd and 0.0 Å for Hg", "note": "The lattice lengths are the unstrained crystal's, and the bare levels the strained film's.", "bare_work_function_eV": 3.44}, "fit": "2 cells of NdHg(110) on 3 of AuZn(110), with [1-10] along [1-11], in 41.8 Å² and 56 atoms; the film is strained by +1.2% and +1.2% in the plane and −1.0% along its normal", "values": {"work_of_separation_J_per_m2": 2.3, "shortest_distance_across_A": 2.81, "contact_potential_eV": -1.55}, "standard_errors": {}, "definitions": {"work_of_separation_J_per_m2": "The energy to part the interface into two relaxed slabs, with the film still strained.", "shortest_distance_across_A": "The shortest distance between an atom of the substrate and one of the film.", "contact_potential_eV": "The film's work function less the substrate's, on the bare faces that join."}, "search": ["the learned potential PET-MAD, with D3's dispersion, relaxed 32 placings, and has a work of separation of 2.21 J/m² for this one", "AuZn ends, before relaxing and in one cell of its face, in AuZn, AuZn at 2.2 Å", "NdHg ends, before relaxing and in one cell of its face, in NdHg, NdHg at 2.7 Å", "the potential has no spin, and was given La in place of Nd"], "other_endings": [], "bonding": "shortest distance across 2.81 Å (Hg–Zn, the film's atom first); contacts within 1.17 times their covalent radii and 0.7 Å of both atoms' shortest: Hg–Zn 4.8 per nm² at 2.81 Å, Nd–Zn 7.2 per nm² at 2.92–3.26 Å, Hg–Au 4.8 per nm² at 2.99–3.00 Å, Nd–Au 14.3 per nm² at 3.04–3.52 Å", "structure": {"cell_A": [[3.14, 4.44, 0.0], [-6.28, 4.44, 0.0], [0.0, 0.0, 38.4]], "symbols": "Au Zn Au Zn Au Zn Au Zn Au Zn Au Zn Au Zn Au Zn Au Zn Au Zn Au Zn Au Zn Au Zn Au Zn Au Zn Au Zn Au Zn Au Zn Nd Hg Nd Hg Nd Hg Nd Hg Nd Hg Nd Hg Nd Hg Nd Hg Nd Hg Nd Hg", "substrate_atoms": 36, "positions_from_the_learned_potential_A": [[-3.14, 6.66, 6.85], [-1.57, 4.44, 6.76], [-3.14, 4.44, 9.06], [-1.57, 6.66, 9.03], [-3.14, 6.66, 11.25], [-1.57, 4.44, 11.25], [-3.14, 4.38, 13.43], [-1.57, 6.6, 13.46], [-3.34, 6.56, 15.49], [-1.56, 4.43, 15.67], [-3.14, 4.34, 18.16], [-1.57, 6.56, 17.34], [-0.0, 2.22, 6.85], [-4.71, 4.44, 6.76], [-3.14, 8.88, 9.06], [1.57, 2.22, 9.03], [-0.0, 2.22, 11.25], [-4.71, 4.44, 11.25], [3.07, 4.34, 13.52], [1.44, 2.11, 13.4], [-0.0, 2.12, 15.86], [-4.7, 4.29, 15.69], [-6.05, 4.38, 18.09], [-4.55, 6.69, 17.98], [-0.0, 6.66, 6.85], [1.57, 4.44, 6.76], [-0.0, 4.44, 9.06], [-1.57, 2.22, 9.03], [-0.0, 6.66, 11.25], [1.57, 4.44, 11.25], [0.08, 4.43, 13.49], [-1.44, 2.22, 13.41], [-2.93, 2.17, 15.5], [1.56, 4.35, 15.98], [-0.23, 4.3, 18.08], [-1.73, 1.99, 17.99], [1.52, 4.31, 31.64], [-1.62, 3.2, 31.49], [-0.04, 2.09, 28.77], [-0.04, 5.43, 28.98], [1.52, 4.31, 26.06], [-1.62, 3.2, 26.06], [-0.03, 2.11, 23.31], [-0.09, 5.45, 23.29], [1.57, 4.33, 20.58], [-1.6, 3.2, 20.63], [-1.62, 6.53, 31.64], [-4.76, 5.42, 31.49], [-3.18, 4.31, 28.77], [-3.18, 7.65, 28.98], [-1.62, 6.54, 26.06], [-4.76, 5.42, 26.06], [-3.18, 4.33, 23.28], [-3.14, 7.64, 23.31], [-1.58, 6.55, 20.28], [-4.71, 5.47, 20.63]], "relaxed_positions_A": [[-3.14, 6.66, 6.85], [-1.57, 4.44, 6.76], [-3.14, 4.44, 9.06], [-1.57, 6.66, 9.03], [-3.14, 6.66, 11.25], [-1.57, 4.44, 11.25], [-3.14, 4.37, 13.46], [-1.57, 6.6, 13.51], [-3.4, 6.52, 15.55], [-1.51, 4.46, 15.71], [-3.15, 4.34, 18.08], [-1.57, 6.57, 17.39], [-0.0, 2.22, 6.85], [-4.71, 4.44, 6.76], [-3.14, 8.88, 9.06], [1.57, 2.22, 9.03], [0.0, 2.22, 11.25], [-4.71, 4.44, 11.25], [3.05, 4.29, 13.55], [1.41, 2.08, 13.44], [-0.0, 2.13, 15.97], [-4.76, 4.26, 15.72], [-6.04, 4.36, 18.16], [-4.57, 6.72, 18.09], [-0.0, 6.66, 6.85], [1.57, 4.44, 6.76], [-0.0, 4.44, 9.06], [-1.57, 2.22, 9.03], [0.0, 6.66, 11.25], [1.57, 4.44, 11.25], [0.09, 4.47, 13.54], [-1.41, 2.23, 13.44], [-2.89, 2.22, 15.56], [1.55, 4.35, 16.04], [-0.25, 4.33, 18.16], [-1.71, 1.97, 18.09], [1.54, 4.33, 31.4], [-1.6, 3.21, 31.25], [-0.02, 2.11, 28.53], [-0.02, 5.45, 28.74], [1.55, 4.33, 25.82], [-1.59, 3.22, 25.82], [-0.02, 2.11, 23.2], [-0.08, 5.47, 23.2], [1.56, 4.34, 20.61], [-1.6, 3.22, 20.6], [-1.6, 6.55, 31.4], [-4.74, 5.43, 31.25], [-3.16, 4.33, 28.53], [-3.16, 7.67, 28.74], [-1.59, 6.55, 25.82], [-4.73, 5.44, 25.82], [-3.16, 4.33, 23.13], [-3.1, 7.64, 23.21], [-1.59, 6.56, 20.31], [-4.71, 5.46, 20.6]], "largest_force_eV_per_A": 0.038}, "run_times": ["structure search with the learned potential PET-MAD and D3 (56 atoms): 81 s on 16 vCPUs (AMD EPYC).", "r²SCAN+rVV10 relaxation of a slab in our DFT code, 3 runs (20 to 56 atoms): 32 to 106 s each on 16 vCPUs (AMD EPYC).", "r²SCAN+rVV10 single point of a slab in our DFT code, 3 runs (20 to 56 atoms): 19 to 124 s each on 16 vCPUs (AMD EPYC)."]}